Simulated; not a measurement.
{"formula": "SrBi2Ta2O9", "space_group": "Cmc2_1", "property": "point defect", "of": {"defect": "Ti on Ta's site"}, "method": {"name": "r²SCAN supercell at one k-point, searched from several starting structures in PBEsol, corrected for its size, and set against HSE06's band edges, with the energies of the states that are stable or nearly so from a larger supercell of 252 atoms", "program": "VASP 6.6.1, with our DFT code for the band edges and the permittivity, and pydefect 0.10.1 for the correction", "known_error": "Twenty-four acceptors' levels were 0.26 eV from measured ones on average, and mostly too deep; formation energies were 0.5 eV off for Schottky and Frenkel pairs, nearly all in halides, and a like calculation of neutral oxygen vacancies was 0.8 eV off; those tests had no larger supercell, with which 21 acceptors' error fell from 0.22 to 0.16 eV."}, "notes": ["Charges from +3 to −2 were calculated, in a supercell of 112 atoms whose images lie 11.1 Å apart. There, at one mean-value k-point, away from Γ, VASP relaxed 56 defect structures with PBEsol, and then, with r²SCAN, the best at each charge that the defect held. A relaxation stops, often at its first step in the second functional, once it is predicted to gain under 4 meV more in the first or 8 meV in the second, and that gain is counted. One that runs out of steps may have up to 50 meV left. The size correction (after Kumagai and Oba) uses a static permittivity of 66 to 86 by axis.", "Where Ti has a partly filled d or f shell, its levels are less sure, since r²SCAN misplaces such a shell."], "caution": "Some of these results are doubtful; see the notes after them.", "structure": {"cell": {"a": 25.136, "b": 5.553, "c": 5.558}, "sites": [["Sr", "4a", 0, 0.2479, 0], ["Bi", "8b", 0.1999, 0.2819, 0.0865], ["Ta", "8b", 0.0833, 0.2521, 0.4971], ["O", "4a", 0, 0.2068, 0.4828], ["O", "8b", 0.0675, 0.491, 0.7453], ["O", "8b", 0.0836, 0.0132, 0.2252], ["O", "8b", 0.1567, 0.317, 0.4772], ["O", "8b", 0.2502, 0.0203, 0.2954]], "relaxed_in": "r²SCAN", "starting_structure": "a measured one from the Crystallography Open Database"}, "values": {"host_band_gap_eV": 3.75, "stable_charges": [1, -1], "further_charges_may_be_stable": true, "transition_levels": [{"charges": "+1/-1", "above_valence_band_eV": 0.92, "below_conduction_band_eV": 2.84}], "formation_energy_with_fermi_level_at_valence_band_top_eV": {"+1": 0.36, "-1": 2.19}, "formation_energy_with_fermi_level_in_mid_gap_eV": 0.32, "growth_for_these_energies": {"favours_the_defect": "most", "chemical_potentials_from_elements_at_0_K_eV": {"Ti": -7.97, "Ta": -8.68}, "in_equilibrium_with": ["O₂ gas at 1000 K and 1 bar", "solid Bi₁₂TiO₂₀ from the Materials Project", "solid SrTiO₃ from the Materials Project", "solid Bi₇Ti₄TaO₂₁ (structure by analogy)"]}}, "ground_state": {"method": "r²SCAN", "program": "our DFT code", "energy_above_hull_meV_per_atom": 0, "magnetic_order": "none"}, "notes_on_the_results": {"notes": ["Aligned by the mean electrostatic potential, HSE06's valence-band top lies 0.57 eV below r²SCAN's, and its conduction-band bottom 0.24 eV above r²SCAN's, whose gap is 2.93 eV with the supercell's settings. These values leave out spin–orbit coupling, which narrows the ground state's gap by 0.02 eV. Unless it is said below, a deep level stays put while those edges move, so its depth changes by that edge's shift.", "With r²SCAN, VASP also relaxed the states that are stable or nearly so in a larger supercell, of 252 atoms whose images lie 15.1 Å apart, and corrected them likewise. That changed their energies by +0.02 eV at +1, 0.00 eV at 0, −0.02 eV at 0 with the hole trapped and 0.00 eV at −1. The results include those changes, while the structures, the relaxation that follows a capture and any other state's energy are the first cell's. Counting from the valence-band top, the first cell alone gave (+1/−1) at 0.92 eV.", "The level (+1/−1) takes more than one electron at once, but there the charge 0 lies 0.10 eV higher with its hole self-trapped (and its self-interaction taken out), so near that a negative U isn't shown.", "At a charge of −1, it has 6 O at 1.81 to 2.22 Å, where Ta had 6 O at 1.88 to 2.11 Å. At a charge of +1, it has 6 O at 1.82 to 2.12 Å, where Ta had 6 O at 1.88 to 2.11 Å, and lies 0.3 Å off the site, and one O atom has moved 1.0 Å off its site.", "The following capture's numbers are only for information, and aren't settled, since one of its two states is never stable. At a charge of 0 the defect can capture an electron from the conduction-band bottom, which frees 2.94 eV. The atoms then move, by 3.9 amu^½ Å in mass-weighted distance, and give 1.16 eV to phonons, so the emission peaks at 1.77 eV. Of that relaxation, 0.29 eV is the correction for the cell's size, mostly for the ions' polarisation beyond it. The motion and its forces are only those within the cell. By the forces that set off that motion, the phonons' mean energy is 56 meV, and so the Huang–Rhys factor is 21. That makes the band 0.60 eV wide at half its height in the cold, and 0.67 eV at 300 K. The two states' parabolas cross 0.68 eV up, which is the classical barrier to capture without light. Any error in HSE06's gap passes into these energies. This capture is at the level (0/−1), 0.82 eV above the valence-band top and 2.94 eV below the conduction-band bottom. That isn't among the levels above, since the state at a charge of 0 misses being stable by 0.10 eV where it comes nearest. In that state the hole traps itself. 73% of its orbital is on one O, with 7% on another O nearby. The first O's bond to Ta, of 2.03 Å, lengthens by 0.19 Å, its bond to Ti, of 2.22 Å, lengthens by 0.05 Å, and its 4 bonds to Sr, of 2.50 to 2.98 Å, change by between −0.03 and +0.12 Å.", "These further numbers aren't settled. States at a charge of +3 and +2 aren't counted, since this method can't put a further, loosely held hole on the same footing as the trapped first one. If they are counted, then by r²SCAN's own states, at +3, +2, +1, 0 and −1, without the trapped one, (+3/+2) lies 0.39 eV above the valence-band top, and (+2/+1) lies 0.76 eV above the valence-band top.", "With the Fermi level at the valence-band top, the formation energy is 1.38 eV at a charge of 0. By these runs that charge is never stable.", "O₂ is taken as no richer than at 1000 K and 1 bar, and all else is at 0 K. With the Fermi level less than 1.56 eV below the conduction-band bottom its energy is below zero, so it would form until it had pushed the Fermi level back.", "This Ti has no valence electron left to give once the defect's charge is −1, so at +1 the further holes are on the host's atoms, some of which may have formed a new bond. Only the nearest neighbours are listed, so longer bonds may be left out. In such a compound of Bi and Ta, HSE06's gap may be too wide as well as too narrow, and the levels' depths err with it. The edges' error also passes into the formation energies of charged states, and of those with a shallow or localised carrier.", "The remaining notes are on the crystal's structure and ground state.", "Without spin–orbit coupling, a wide gap in r²SCAN of an oxide of Bi is typically within about 10% of the measured edge of absorption."]}, "run_times": {"this_property": ["Our DFT code, r²SCAN single point (28 atoms, 36 k-points): 13 s on 4 vCPUs (AMD EPYC).", "Our DFT code, HSE06 single point with band energies (28 atoms, 36 k-points, bands at 3 k-points): 3.7 min on 16 vCPUs (AMD EPYC).", "Our DFT code, r²SCAN single point with band energies (28 atoms, 72 k-points, bands at 4 k-points): 10 s on 16 vCPUs (AMD EPYC).", "Our DFT code, r²SCAN DFPT Γ-point phonons, permittivity and Born charges with their ground state (28 atoms, 48 k-points, further k-points of its own for the field's response): 2.9 min on 16 vCPUs (AMD EPYC).", "pydefect, finite-size charge corrections, 68 runs: 2 to 5 s each on 4 vCPUs, summing to 2.8 min.", "Its runs, timed or not, include those on the perfect crystal, and any on an element, but not those behind its hull of competing phases."]}}